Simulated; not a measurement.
{"fragment": "CH2CC", "formula": "C3H2", "face": "PtSi(011)", "about": "Part of a network of reactions for the thermal atomic layer deposition of PtSi on itself. The slab was cut from the crystal at rev-vdW-DF2's lattice (a = 5.657, b = 3.626, c = 5.967 Å), and is 8.2 Å thick, with its lowest 50% of atoms held and Si outermost. In rev-vdW-DF2 it had the lowest surface energy of 37 endings of 9 low-index faces that aren't polar, each in its smallest cell, at chemical potentials midway between those of the film's equilibria with its two neighbouring solids. In rev-vdW-DF2's tests of this slab with Cl, CO and an adatom, a finer k-mesh than the energies' moved an energy of adsorption by up to 0.02 eV (1.4%), and more held layers by 0.11 eV (9.7%), where the percentages are of those energies' mean size.", "method": "Plane-wave PAW DFT. rev-vdW-DF2 made the structures and vibrations, from starts that learned potentials proposed, and r²SCAN+rVV10, optB88-vdW and RPBE are single points on those structures. optB88-vdW is close kin to rev-vdW-DF2, so their agreement shows little, and RPBE has no dispersion, so it binds large fragments too weakly. A star marks what is adsorbed. Each fragment is alone in its cell on a clean face, where a film that grows is crowded and rough. Energies are electronic, with no zero-point energy unless they say so. The slab is Pt48Si48, with its lowest 48 atoms held, in a cell of 1.58 nm² by 22.5 Å, with a dipole correction. Its k-mesh is 2×2 shifted for structures and 2×2 shifted for energies, which are extrapolated from a Gaussian smearing of 0.2 eV. Each energy had a search for lower electronic states. rev-vdW-DF2's also tested for a magnet, and the other methods have spin only where it found one. Free molecules and solids were relaxed in rev-vdW-DF2 too, in cells and meshes of their own, and each method has one cutoff for them and the slab. Atoms count as bonded within 1.22 times the sum of their covalent radii plus 0.1 Å, and hollows of different stacking aren't told apart. Wavenumbers are with the slab held still, so by the reduced mass the stretch of a bond to one of its atoms is too low, by up to about half where that atom is much the lighter.", "search": "The learned potential PET-MAD relaxed 112 starts, which were made by docking it at random sites. It then tried 64 changes to the lowest. Another learned potential relaxed 144 more starts. DFT relaxed 2 of the proposed structures.", "known_errors": ["Against 9 binding energies of H, O and small molecules on Ru, Rh and Ir, derived from measurements, the mean absolute error was 0.33 eV (29% of the mean size) in rev-vdW-DF2, 0.49 (43%) in r²SCAN+rVV10, 0.33 (29%) in optB88-vdW and 0.29 (25%) in RPBE. In rev-vdW-DF2, all of them were too strong. RPBE's error is mostly that of NH₃ and two alkanes, which it binds too weakly or not at all. In rev-vdW-DF2, 7 differences between them of over 0.2 eV (0.61 on average) were 25% off, and 100% had the right sign. So rev-vdW-DF2 missed our pass mark (0.2 eV and 25%, with differences under 50% off and 85% right in sign). Trends between faces are barely tested. No measured case had a halogen, a precursor or a large ligand, or was on Mo or a compound.", "A random 75 early fragments were searched again, about three times as hard and from another seed. In rev-vdW-DF2 that found a state over 0.1 eV lower (3% of a mean formation energy) in 6 of them, by at most 0.8 eV. The larger ones among them had had about 50 to 65 starts on PET-MAD, where later ones have 112."], "first_starts_that_became_something_else_on_PET-MAD": {"cyclo[CCCH2]*": 1}, "formation_energy_eV": {"reaction": "3 CH4(g) → CH2CC* + 5 H2(g)", "rev-vdW-DF2": 4.12, "r²SCAN+rVV10": 4.33, "optB88-vdW": 4.04, "RPBE": 4.77, "range": "0.73 eV, 17% of their mean size (0.29 eV without RPBE)", "signs": "agree"}, "in_rev-vdW-DF2": {"bonded": "C to 1 Si (×2)", "bonds_to_the_slab_Å": {"C1–Si(s)": [1.82], "C3–Si(s)": [1.98]}, "own_bonds_Å": {"C1–C2": 1.24, "C2–C3": 1.43, "C3–H4": 1.1, "C3–H5": 1.1}, "bader_charge_e": -1.29, "bader_charges_e": {"C1": -0.57, "C2": -0.36, "C3": -0.49, "H4": 0.07, "H5": 0.07}, "work_function_eV": {"clean": 5.07, "with_it": 4.95}, "largest_move_of_a_slab_atom_Å": 0.11, "poses_and_their_eV_above_it_on_the_structures_mesh": [["C to 1 Si (×2)", 0.0], ["C to 1 Pt and 1 Si; C to 1 Si", 0.67]], "structure_Å": "C1 0.00 0.00 1.66; C2 -0.26 -1.17 1.97; C3 -0.53 -2.58 1.89; H4 0.29 -3.21 2.26; H5 -1.48 -2.89 2.37; Si(s) 0.40 0.49 -0.05; Si(s) -0.77 -2.81 -0.05"}, "run_times": ["a search for a fragment's poses with the learned potential PET-MAD (101 atoms): 727 s on 16 vCPUs (Intel Xeon).", "relaxations with a learned potential, and not DFT (101 atoms): 16 s on one shared H100.", "rev-vdW-DF2 relaxation of a slab, 3 runs (96 to 101 atoms): 43 to 127 s each on 16 vCPUs (AMD EPYC).", "rev-vdW-DF2 single point on a slab, with a search for lower electronic states, 3 runs (96 to 101 atoms): 43 to 839 s each on 16 vCPUs (AMD EPYC, Intel Xeon).", "r²SCAN+rVV10 single point on a slab, with a search for lower electronic states, 2 runs (96 to 101 atoms): 204 to 457 s each on 16 vCPUs (AMD EPYC, Intel Xeon).", "optB88-vdW single point on a slab, with a search for lower electronic states, 2 runs (96 to 101 atoms): 46 to 54 s each on 16 vCPUs (AMD EPYC).", "RPBE single point on a slab, with a search for lower electronic states, 2 runs (96 to 101 atoms): 36 to 37 s each on 16 vCPUs (AMD EPYC).", "rev-vdW-DF2 force constants of an adsorbate by finite differences in the DFT code (101 atoms): 608 s on 16 vCPUs (AMD EPYC)."]}